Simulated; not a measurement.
{"formula": "CsAu2SbSe4", "space_group": "I222", "property": "orbital make-up of the electronic states", "method": {"name": "r²SCAN+rVV10, with Löwdin's projections of the states", "program": "our DFT code", "known_error": "In our tests on 61 crystals, our DFT code and VASP agreed within 0.05 eV on a centre and 1 point on a share nine times in ten, but another choice of orbitals often changes a share by 10 to 60% of itself, and typically moves a centre by 0.1 eV, or by 0.3 for an early metal's d and 0.7 for a metal's p."}, "notes": ["Our DFT code projects the states on free atoms' orbitals, made orthogonal by Löwdin's method, and our own script averages over energy, so counts and shares are approximate.", "A shell's centre is the mean energy of the middle 80% of its filled states, over all its element's atoms, and its marks are the means around their 10% and 90% points. Its count includes its share of the bonds, so a formally empty shell has one too.", "Energies are from the valence-band top, and states are counted down to −12 eV, or −17 for Cs 5p, Sb 5s, Sb 5p and Se 4p. A shell may have gaps between its marks, so its centre is a mean and needn't be a level. Weight in a distant band can pull a mark far out, and the centre too.", "The shares of the highest filled and the lowest empty state are means over any states that are degenerate with them. Those within 0.3 eV can differ, since a flatter band nearby can outweigh that state.", "The rest of the states lies in shells that aren't named, such as most elements' outer s, or in no orbital, as between the atoms. Most metals' empty p shells aren't projected on, so their neighbours' counts and shares take in part of that weight.", "The empty d shell of Cs isn't projected on, so the other atoms' shares take in part of that weight.", "These states are calculated without spin–orbit coupling, which would split Au 5d, Cs 5p, Sb 5p and Se 4p.", "The remaining notes are on the crystal's structure and ground state.", "Without spin–orbit coupling, a narrow gap in r²SCAN+rVV10 of a compound of Sb, Te, Hg or Tl can be too wide as well as too narrow."], "structure": {"cell": {"a": 6.604, "b": 8.554, "c": 9.182}, "sites": [["Cs", "2a", 0, 0, 0], ["Au", "4j", 0, 0.5, 0.1666], ["Sb", "2c", 0, 0, 0.5], ["Se", "8k", 0.2103, 0.1746, 0.3383]], "relaxed_in": "r²SCAN+rVV10", "starting_structure": "a calculated one from the Alexandria database"}, "values": {"filled_shells": {"Cs 5p": {"electrons_per_atom": 6.0, "centre_eV": -7.75, "lower_mark_eV": -7.8, "upper_mark_eV": -7.6}, "Au 5d": {"electrons_per_atom": 9.6, "centre_eV": -2.91, "lower_mark_eV": -4.5, "upper_mark_eV": -1.3}, "Sb 5s": {"electrons_per_atom": 1.5, "centre_eV": -10.42, "lower_mark_eV": -14.2, "upper_mark_eV": -7.3}, "Sb 5p": {"electrons_per_atom": 2.6, "centre_eV": null, "lower_mark_eV": null, "upper_mark_eV": -2.3}, "Se 4p": {"electrons_per_atom": 4.6, "centre_eV": -2.47, "lower_mark_eV": -5.4, "upper_mark_eV": -0.7}}, "shares_within_0.3_eV_of_the_valence_band_top_percent": {"Se 4p": 43, "Au 5d": 30, "Sb 5p": 1, "the rest": 27}, "shares_within_0.3_eV_of_the_conduction_band_bottom_percent": {"Se 4p": 65, "Sb 5s": 22, "Au 5d": 4, "Sb 5p": 1, "the rest": 8}, "shares_of_the_highest_filled_state_percent": {"Se 4p": 37, "Au 5d": 29, "the rest": 33}, "shares_of_the_lowest_empty_state_percent": {"Se 4p": 65, "Sb 5s": 21, "Au 5d": 5, "the rest": 8}}, "ground_state": {"method": "r²SCAN+rVV10", "program": "our DFT code", "energy_above_hull_meV_per_atom": 60, "magnetic_order": "none"}, "notes_on_the_results": {"notes": ["Part of Sb 5p lies far down, among the s bands, which pull its lower mark down to −13.0 eV, and can pull its centre too, which comes out at −5.37 eV, so neither is given as a value.", "The highest energy at which Cs 5p holds most of the states is −7.64 eV, and the next band begins 2.00 eV above that."]}, "run_times": {"this_property": ["Our DFT code, r²SCAN+rVV10 single point with density of states (8 atoms, 5×5×5 k-mesh, 11×11×11 k-mesh for the density of states): 72 s on 16 vCPUs (Intel Xeon)."]}}